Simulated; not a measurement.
{"formula": "BiMgTeO6", "space_group": "P-31c", "property": "phonon spectrum", "method": {"name": "harmonic phonons by finite displacements in r²SCAN", "program": "Our DFT code for the forces and phonopy 4.13 for the interpolation, with our own scripts for the force constants and sums", "known_error": "In our tests of r²SCAN, 11 of 136 crystals with a measured structure had an imaginary mode, and in 7 crystals whose lowest mode was at 20i to 73i cm⁻¹, VASP's lay within 9 cm⁻¹ of it."}, "notes": ["The force constants are from frozen waves at 4 distinct wavevectors, on a superlattice that is at least 10 Å across.", "The electrons are smeared by 0.15 eV, which weakens any anomaly that comes from the Fermi surface.", "The zone's boundary is listed only where a wave doubles the cell.", "In a metal an imaginary mode can depend on the functional: in our test on a compound without moments, one of about 70i cm⁻¹ in r²SCAN was a real 75 in PBEsol.", "The k-points can move a metal's low modes far: in our tests a denser mesh raised one by half in one metal, and made a large imaginary one real in another.", "The dispersion's lines are in the reciprocal axes of the conventional cell, and run from Γ up to the wave that doubles the primitive cell. A point with * is interpolated, which is least sure for the lowest branches, and can make a real mode imaginary.", "A negative frequency is an imaginary one.", "The vibrations are calculated without spin–orbit coupling, which can shift them with such heavy atoms.", "The remaining notes are on the crystal's structure and ground state.", "By the formula's charges, its Bi or Te has a partly filled s shell, so in the real crystal those ions may split into two valences and open a gap. In our tests BaBiO₃, SrBiO₃ and BiO₂ were metals with one Bi site, but had gaps in lower forms with two."], "caution": "Some of these results are doubtful; see the notes after them.", "structure": {"cell": {"a": 5.231, "c": 9.376}, "sites": [["Bi", "2b", 0, 0, 0], ["Mg", "2c", "1/3", "2/3", 0.25], ["Te", "2d", "2/3", "1/3", 0.25], ["O", "12i", 0.0186, 0.3667, 0.6368]], "relaxed_in": "r²SCAN", "starting_structure": "a calculated one from the Alexandria database"}, "values": {"has_imaginary_modes": true, "most_imaginary_frequency_cm-1": -341, "most_imaginary_at": "Γ", "highest_frequency_cm-1": 699, "optical_frequencies_at_gamma_cm-1": [-341, 101, 101, 120, 129, 129, 150, 150, 152, 157, 190, 190, 209, 226, 245, 245, 263, 308, 308, 326, 326, 330, 359, 359, 370, 373, 373, 377, 395, 395, 419, 419, 420, 491, 491, 496, 497, 511, 511, 531, 547, 547, 569, 569, 593, 617, 617, 640, 640, 676, 677], "frequencies_at_zone_boundary_cm-1": {"M": [48, 62, 86, 96, 97, 104, 109, 120, 122, 139, 144, 170, 179, 186, 197, 217, 228, 238, 256, 264, 279, 303, 307, 310, 322, 341, 343, 351, 361, 363, 365, 410, 412, 413, 437, 441, 471, 472, 486, 496, 506, 518, 523, 544, 556, 561, 593, 602, 613, 614, 619, 622, 684, 699], "A": [63, 63, 63, 63, 72, 72, 119, 119, 145, 145, 145, 145, 185, 185, 217, 217, 217, 217, 262, 262, 319, 319, 319, 319, 334, 334, 363, 363, 363, 363, 401, 401, 404, 404, 404, 404, 498, 498, 504, 504, 504, 504, 554, 554, 554, 554, 562, 562, 632, 632, 632, 632, 677, 677], "L": [79, 79, 90, 90, 97, 97, 108, 108, 140, 140, 141, 141, 173, 173, 209, 209, 226, 226, 261, 261, 292, 292, 312, 312, 334, 334, 340, 340, 365, 365, 388, 388, 412, 412, 436, 436, 472, 472, 495, 495, 509, 509, 540, 540, 560, 560, 594, 594, 605, 605, 626, 626, 693, 693]}, "dispersion_cm-1": {"(ζ, 0, 0)": {"ζ = 0": [-341, 0, 0, 0, 101, 101, 121, 129, 129, 150, 150, 152, 157, 190, 190, 209, 226, 245, 245, 263, 308, 308, 326, 326, 330, 359, 359, 370, 373, 373, 377, 395, 395, 419, 419, 420, 491, 491, 496, 497, 511, 511, 531, 547, 547, 569, 569, 593, 617, 617, 640, 640, 676, 677], "ζ = 1/4*": [-200, 57, 63, 85, 96, 103, 117, 118, 127, 136, 142, 158, 165, 186, 203, 204, 230, 239, 241, 275, 294, 315, 316, 327, 332, 340, 352, 357, 359, 367, 377, 380, 410, 412, 419, 434, 475, 492, 494, 499, 505, 511, 525, 539, 561, 564, 574, 600, 605, 621, 628, 635, 685, 691], "ζ = 1/2": [48, 62, 86, 96, 97, 104, 109, 120, 122, 139, 144, 170, 179, 186, 197, 217, 228, 238, 256, 264, 279, 303, 307, 310, 322, 341, 343, 351, 361, 363, 365, 410, 412, 413, 437, 441, 471, 472, 486, 496, 506, 518, 523, 544, 556, 561, 593, 602, 613, 614, 619, 622, 684, 699]}, "(ζ, ζ, 0)": {"ζ = 0": [-341, 0, 0, 0, 101, 101, 121, 129, 129, 150, 150, 152, 157, 190, 190, 209, 226, 245, 245, 263, 308, 308, 326, 326, 330, 359, 359, 370, 373, 373, 377, 395, 395, 419, 419, 420, 491, 491, 496, 497, 511, 511, 531, 547, 547, 569, 569, 593, 617, 617, 640, 640, 676, 677], "ζ = 1/3*": [-108, 81, 81, 91, 102, 102, 110, 133, 133, 146, 150, 150, 163, 191, 204, 204, 218, 260, 264, 264, 272, 272, 315, 315, 331, 331, 334, 334, 363, 367, 400, 400, 405, 439, 439, 439, 472, 480, 491, 491, 495, 515, 533, 533, 572, 572, 600, 600, 600, 605, 618, 618, 693, 693], "ζ = 1/2": [48, 62, 86, 96, 97, 104, 109, 120, 122, 139, 144, 170, 179, 186, 197, 217, 228, 238, 256, 264, 279, 303, 307, 310, 322, 341, 343, 351, 361, 363, 365, 410, 412, 413, 437, 441, 471, 472, 486, 496, 506, 518, 523, 544, 556, 561, 593, 602, 613, 614, 619, 622, 684, 699]}, "(0, 0, ζ)": {"ζ = 0": [-341, 0, 0, 0, 101, 101, 121, 129, 129, 150, 150, 152, 157, 190, 190, 209, 226, 245, 245, 263, 308, 308, 326, 326, 330, 359, 359, 370, 373, 373, 377, 395, 395, 419, 419, 420, 491, 491, 496, 497, 511, 511, 531, 547, 547, 569, 569, 593, 617, 617, 640, 640, 676, 677], "ζ = 1/4*": [-242, 33, 33, 49, 88, 88, 125, 131, 137, 137, 149, 149, 168, 198, 198, 204, 234, 236, 236, 266, 312, 312, 322, 324, 324, 360, 360, 367, 369, 369, 380, 398, 398, 413, 413, 417, 496, 496, 497, 498, 509, 509, 538, 549, 549, 563, 563, 587, 623, 623, 639, 639, 677, 678], "ζ = 1/2": [63, 63, 63, 63, 72, 72, 119, 119, 145, 145, 145, 145, 185, 185, 217, 217, 217, 217, 262, 262, 319, 319, 319, 319, 334, 334, 363, 363, 363, 363, 401, 401, 404, 404, 404, 404, 498, 498, 504, 504, 504, 504, 554, 554, 554, 554, 562, 562, 632, 632, 632, 632, 677, 677]}}, "density_of_states": {"bin_width_cm-1": 40, "percent_of_modes": [0, 3, 9, 8, 5, 6, 5, 6, 10, 6, 7, 3, 9, 5, 6, 7, 0, 4], "percent_imaginary": 1.1}, "mean_frequency_cm-1": null, "zero_point_energy_meV_per_atom": null, "vibrational_entropy_J_per_K_mol_atoms": null, "isochoric_heat_capacity_J_per_K_mol_atoms": null}, "ground_state": {"method": "r²SCAN", "program": "our DFT code", "energy_above_hull_meV_per_atom": 57, "magnetic_order": "none"}, "notes_on_the_results": {"notes": ["The imaginary modes weren't calculated again with more k-points, although too few can make one where the bands are steep.", "There are imaginary modes at 1 of the 4 wavevectors that were calculated. The lowest calculated mode is 341i cm⁻¹ at Γ. It has 100% of its kinetic energy on O. O moves furthest. So the crystal, as calculated, would distort at 0 K.", "The sums over the modes don't count as values, since they need every mode to be real. With every imaginary mode, which is 1.1% of all, taken as a real one of the same size, the sums over the zone give a mean frequency of 353 cm⁻¹, a zero-point energy of 65.6 meV per atom, and at 298 K an entropy of 19.6 and a heat capacity of 19.2 J/(K·mol of atoms). The lowest gap in the spectrum runs from 444 to 462 cm⁻¹.", "It's calculated as a metal, without LO–TO splitting, so if the real crystal has a gap, the top of each band of modes may be too low."]}, "run_times": {"this_property": ["Our DFT code, r²SCAN single point (18 atoms, 192 k-points): 17 s on 4 vCPUs (AMD EPYC).", "Our DFT code, r²SCAN single point, 47 runs: from 14 s (18 atoms, 192 k-points) to 62 s (36 atoms, 96 k-points) on 16 vCPUs (AMD EPYC), summing to 27 min.", "phonopy, phonon spectrum and thermal properties from given force constants (18 atoms): 2 s on 4 vCPUs (Intel Xeon).", "phonopy, phonon density of states from given force constants (18 atoms): 1 s on 4 vCPUs (Intel Xeon).", "phonopy, phonon dispersion from given force constants (18 atoms): 1 s on 4 vCPUs (Intel Xeon).", "Together these used 7.3 vCPU-hours."]}}